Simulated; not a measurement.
{"formula": "CsCr2Cl6", "space_group": "P-31m", "property": "refractive index and optical absorption", "method": {"name": "r²SCAN+U+rVV10 by independent particles, moved to HSE06's gap, without excitons, local fields, phonons or spin–orbit coupling", "program": "dft", "known_error": "We have no test on magnets, and in our tests on 54 other crystals with direct gaps over 1.2 eV, it missed the refractive index measured below the gap by 3% on average."}, "notes": ["HSE06 can hold up moments and open a false gap in a compound that is really a metal, as many with one d electron or a mixed valence are.", "The onsets share the error of HSE06's gap. In our tests on 44 magnetic insulators of 3d metals, HSE06 missed the measured gap, mostly an edge of absorption, by 0.7 eV on average, and was usually too wide.", "The remaining notes are on the crystal's structure and ground state.", "In our tests on five chlorides and bromides, the gap in r²SCAN with a U was up to 1.5 eV too narrow.", "r²SCAN+U+rVV10 can choose the wrong magnetic order, or give one to a crystal that really has none."], "caution": "Some of these results are doubtful; see the notes after them.", "values": {"refractive_index_at_long_wavelengths": 2.38, "electronic_permittivity": 5.66, "refractive_index_at_589_nm": 1.8, "refractive_index_at_589_nm_by_polarisation": {"across c": 1.78, "along c": 1.83}, "birefringence_at_long_wavelengths": 1.438, "birefringence_at_589_nm": 0.214, "abbe_number": null, "onset_of_direct_absorption_at_1_per_μm_eV": 0.56, "onset_above_band_gap_eV": 0.01, "onset_of_direct_absorption_at_10_per_μm_eV": 0.6, "direct_absorption_at_589_nm_per_μm": 0, "efficiency_of_an_ideal_solar_cell_0.5_μm_thick_by_direct_absorption_percent": 5.2}, "structure": {"cell": {"a": 6.302, "c": 7.761}, "sites": [["Cs", "1a", 0, 0, 0], ["Cr", "2d", "1/3", "2/3", 0.5], ["Cl", "6k", 0.368, 0, 0.3235]], "relaxed_in": "r²SCAN+U+rVV10 (U = 1 eV on Cr)", "starting_structure": "a calculated one from the Alexandria database"}, "ground_state": {"method": "r²SCAN+U+rVV10", "program": "dft", "energy_above_hull_meV_per_atom": 62, "magnetic_order": "ferromagnetic", "kind_of_order_is_decided_in_this_method": false}, "notes_on_the_results": {"notes": ["Every transition is moved up by 0.39 eV, which makes the least direct gap 0.56 eV, as in HSE06. That is also its band gap, to within 0.02 eV.", "The transition across r²SCAN+U+rVV10's least direct gap, at L, is weak: its Kane energy 2|p|²/m is 0.03 eV, as a mean over polarisations (0.04 across c and 0.00 along c). No transition at that point up to 3.0 eV higher has a mean Kane energy of 1 eV. But absorption is strong just above that gap, so the transition across the least direct gap doesn't describe the edge.", "Some polarisation reaches 1 per μm at 0.56 eV, and each has done so by 3.12 eV. But they don't all reach it at once until 3.31 eV. By axis, it is first reached at 0.56 eV across c and 0.64 eV along c.", "Up to 8 eV, the mean ε₂, smoothed by 0.1 eV, has 5 peaks, of which the lowest in energy and the most prominent are 8.9 at 0.6 eV, 1.8 at 3.8 eV, 1.7 at 5.0 eV and 3.6 at 6.8 eV.", "The mean index rises by 0.1297 from 656 to 486 nm, for an Abbe number of 6.2, which doesn't count, since the crystal absorbs at or near those wavelengths.", "Sunlight (AM1.5G) offers 64.9 mA/cm² above the band gap of 0.55 eV, of which a film 500 nm thick on a mirror, with no reflection at its front, absorbs 21.9. With only the radiative loss of a perfect absorber with that gap, a film's efficiency would be 5.2%. That is as uncertain as the absorption near the edge.", "The shift exceeds the gap that it corrects, so the strength of the absorption near the edge is uncertain. Where that absorption is strong, the index is uncertain too, even at long wavelengths. In a magnet one shift for all transitions is crude, and those within an ion's own shell, which colour many such crystals, are missing. Its magnetic order, with its orbitals, has less symmetry than the given structure, and so adds to any difference between polarisations. Domains, or warmth, would average that part out.", "The order of its spins splits polarisations that the given structure makes alike, so the spread of the onsets is unsure, and the birefringence may owe something to that order.", "The remaining notes are on the crystal's structure and ground state.", "The magnetic order is undecided, since the lowest states are too close to rank with confidence.", "In its magnetic order, a distortion strains the crystal by up to 1.4% and shifts atoms by up to 0.08 Å, which is averaged out in the structure that is given."]}, "run_times": {"this_property": ["HSE06 single point with band energies, 3 runs (9 atoms, 36 k-points, spin-polarised): from 28 s (bands at 9 k-points) to 36 s (bands at 5 k-points) on 16 vCPUs (AMD EPYC), summing to 95 s.", "PBEsol+U single point, 2 runs (9 atoms, 12 k-points, spin-polarised): 3 to 4 s each on 4 vCPUs (AMD EPYC).", "PBEsol+U search for the lowest filling of the orbitals (9 atoms, 12 k-points, spin-polarised, light settings): 14 s on 4 vCPUs (AMD EPYC).", "r²SCAN+U+rVV10 single point with independent-particle optics (9 atoms, 144 k-points, 72-point k-mesh for the optics, 101 bands, k·p interpolation between the k-points, spin-polarised): 32 s on 16 vCPUs (AMD EPYC).", "r²SCAN+U+rVV10 single point with independent-particle optics (9 atoms, 144 k-points, 1 k-point for the optics, 23 empty bands, spin-polarised): 30 s on 16 vCPUs (AMD EPYC).", "Together these used 43 vCPU-minutes."]}}